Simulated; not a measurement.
{"film": "amorphous Ga–Zn oxide (Ga:Zn = 2:1)", "defect": "one added H", "method": "Plane-wave PAW DFT in VASP 6.6.1, with the potentials In_d, Ga_d_GW, Zn, O and H, at 450 eV, in a periodic amorphous cell of about 72 metal atoms, made self-consistent at the one k-point (¼, ¼, ¼). Each run begins with a rough one in PBEsol, which in a charged cell gives a BRMIX warning, as it starts from neutral atoms. Every run is a single point at a structure that r²SCAN relaxed in our DFT code, in a cell that a learned potential had quenched. A defect's structure is a minimum from a search about one site. It needn't be the lowest there, nor its charge the stable one. The cell has one defect for about 100 O, and a uniform background cancels any charge. Its O are matched to the perfect film's by the least movement, which also names any vacant site, and a distance from the defect is from the nearest of that site and its H. r²SCAN and LAK are meta-GGAs, and HSE06 is a screened hybrid. A quadrupole coupling, as NMR sees it, is C_Q = eQV_zz/h, where V_zz is the largest principal value in size of the electric field gradient at the nucleus, with the atoms at rest and no spin. η is that tensor's asymmetry, from 0 to 1, and near 1 the sign of C_Q means little. Q is 2.85783 for ²H, −25.58 for ¹⁷O, 772 for ¹¹⁵In, 107 for ⁷¹Ga and 122 for ⁶⁷Zn, in mb (Pyykkö, Mol. Phys. 116, 1328, 2018), the last good to 8%. The cores are frozen, so their polarisation is left out. The atoms described are any H, any hydroxyl's O, the nearest metal to any H on metal and, where electrons are trapped, the nearby metal or pair of metals whose spheres gain most s electrons in r²SCAN. Beside an H, those must also match the metals that hold the electrons in our DFT code. If that leaves no O or no metal, the most changed one is added, which is that within 4 Å whose 1s level the defect moves most, up or down. In, Ga and Zn count as bonded to O within 2.65, 2.35 and 2.5 Å, and to H within 2.45, 2.2 and 2.25, and H to O within 1.3.", "film's_making": "The film is modelled by 8 cubic, periodic and stoichiometric cells of 168 atoms, with no surface and no hydrogen of their own. A learned potential cooled each from a melt, at 10 K/ps from 1,900 to 700 K, at no pressure. r²SCAN relaxed the cells to zero pressure, though a cube keeps a shear stress of about 1 GPa, and aged them: it put a vacancy (neutral, and +2) or a proton at each O, or a hydride beside each metal atom, relaxed, undid that and relaxed again, and kept any form that was over 0.04 eV lower with no O–O or metal–metal bond. A wider search can still find lower ones. A sputtered or ALD film isn't made so, and its structure may differ.", "known_errors": "Against PySCF's r²SCAN with all electrons in 11 small molecules, the gradients at In, Ga and Zn were on average 10 to 12% too small with the usual potentials, and 2 to 4% with semicore ones, which free the next s and p shells. With either they were about 4% too small at O, and 3% too large at H. In four cells of amorphous InGaZnO₄, semicore potentials raised In's by 10%, Ga's by 9% and Zn's by 4%. No value here is corrected for that. In five defects' cells with the usual potentials, a cutoff of 600 eV or four k-points moved an element's in r²SCAN by under 1% on average. No larger cell was tried, and no second code has repeated a film.", "lab_check": "Against seven measured couplings of Zn, Ga and O in crystalline oxides and hydroxides, r²SCAN's median miss was 20%, which misses our bar of 15%, LAK's 20% and HSE06's 18%. r²SCAN's were 20 to 26% too small at three Ga, 43% at the one Zn, and up to 17% too large at three O. With semicore potentials, which we tried afterwards, its median miss was 18%. We found none at In or H, or in a film.", "series": "Quadrupole couplings: added H atoms in amorphous Ga–Zn oxide (Ga:Zn = 2:1)", "cell": {"name": "cell 7, site 136", "atoms_with_no_defect": "Ga48 Zn24 O96", "side_Å": 12.9, "film's_density_g/cm³": 5.08}, "charge": "−1", "hydrogen_is": "a hydroxyl", "atoms_within_4_Å_of_the_defect_or_described_below,_by_their_numbers_in_this_cell,_xyz_in_Å": "H 168: 0.00 0.00 0.00; O 124: -0.66 0.39 0.62; O 161: 1.12 -0.58 -1.20; Zn 56: -1.39 1.53 -1.16; Ga 12: 0.45 0.76 2.24; Ga 32: 2.36 -0.58 0.18; O 136: -0.68 -2.45 -0.03; Zn 66: -1.74 -1.17 1.45; O 72: 2.05 0.83 1.36; Ga 33: -0.03 -2.01 -1.65; O 90: -0.42 3.04 -0.61; Zn 58: 1.35 0.50 -2.91; O 76: 2.13 -2.13 1.24; O 154: -1.64 -1.41 -2.46; O 98: -3.09 0.68 -1.02; O 155: -0.66 1.15 -3.05; Ga 24: 0.51 -3.24 1.13; O 131: -0.50 -2.29 2.56; Ga 47: -3.08 -1.13 -1.32; O 93: -0.28 2.56 2.57; O 103: -2.55 0.31 2.63; O 109: -3.27 -1.82 0.36; O 104: 3.91 0.21 -0.33; Ga 7: 0.24 -0.81 4.12", "about_this_form": ["A wider search in r²SCAN has since found a lower form at this site and charge.", "Its H is bonded as at charge +1, and metals nearby trap the two further electrons. Except in Ga-rich films with no In, such forms nearly always lie over their site's form at +1 in HSE06, even with the Fermi level at the conduction edge.", "The film doesn't go back once this defect is undone, so its changes include a lasting rearrangement."], "nuclei": [{"nucleus": "²H of atom 168", "is": "a hydroxyl's H", "neighbours_(and_how_many_O_each_metal_has)": "nearest O at 0.986 and 1.74 Å; its O has Ga at 2.00 Å (3 O), Zn at 2.07 Å (5 O), Zn at 2.23 Å (4 O)", "C_Q_MHz": {"r²SCAN": 0.225, "LAK": 0.223, "HSE06": 0.226}, "η": {"r²SCAN": 0.09, "LAK": 0.1, "HSE06": 0.09}}, {"nucleus": "¹⁷O of atom 124", "is": "a hydroxyl's O", "neighbours_(and_how_many_O_each_metal_has)": "Ga at 2.00 Å (3 O), Zn at 2.07 Å (5 O), Zn at 2.23 Å (4 O); H at 0.986 Å", "from_the_defect_Å": 0.99, "in_the_perfect_film": "Ga at 1.80 Å (4 O), Zn at 1.90 Å (4 O), Zn at 1.97 Å (5 O)", "moved_from_there_Å": 0.31, "in_the_perfect_film_in_r²SCAN": {"C_Q_MHz": 4.25, "η": 0.89}, "C_Q_MHz": {"r²SCAN": -4.81, "LAK": -5.09, "HSE06": -4.87}, "η": {"r²SCAN": 0.68, "LAK": 0.62, "HSE06": 0.67}}, {"nucleus": "⁷¹Ga of atom 12", "is": "a metal with a share of the trapped electrons", "neighbours": "O at 1.83, 1.97 and 2.00 Å; nearest metal Ga at 2.46 Å", "from_the_defect_Å": 2.41, "in_the_perfect_film": "O at 1.80, 1.80, 1.86 and 1.93 Å; nearest metal Zn at 2.79 Å", "moved_from_there_Å": 0.58, "s_electrons_gained_in_r²SCAN": 0.13, "in_the_perfect_film_in_r²SCAN": {"C_Q_MHz": -17.4, "η": 0.54}, "C_Q_MHz": {"r²SCAN": -31.8, "LAK": -33.2, "HSE06": -33.2}, "η": {"r²SCAN": 0.69, "LAK": 0.67, "HSE06": 0.67}}, {"nucleus": "⁷¹Ga of atom 7", "is": "a metal with a share of the trapped electrons", "neighbours": "O at 1.91, 1.91, 2.04 and 2.28 Å; nearest metal Ga at 2.46 Å", "from_the_defect_Å": 4.2, "in_the_perfect_film": "O at 1.80, 1.86, 1.88 and 1.88 Å; nearest metal Ga at 3.18 Å", "moved_from_there_Å": 0.31, "s_electrons_gained_in_r²SCAN": 0.05, "in_the_perfect_film_in_r²SCAN": {"C_Q_MHz": -9.7, "η": 0.71}, "C_Q_MHz": {"r²SCAN": -24.5, "LAK": -26.0, "HSE06": -25.6}, "η": {"r²SCAN": 0.52, "LAK": 0.5, "HSE06": 0.51}}], "other_atoms_within_4_Å": {"columns": "the atom (and its neighbours), its distance from the defect in Å, C_Q in MHz in the perfect film in r²SCAN, the same here in r²SCAN, LAK and HSE06, and η here in r²SCAN", "rows": ["O 161 (Ga2Zn) 1.74 5.69 -3.93 -3.68 -4.11 0.98", "Zn 56 (4 O) 2.37 24.8 -34.1 -34.5 -35.3 0.85", "Ga 32 (4 O) 2.43 15.2 12.3 12.4 12.8 0.69", "O 136 (Ga2Zn) 2.54 5.19 3.99 3.68 4.16 0.76", "Zn 66 (5 O) 2.55 17.0 10.2 10.6 10.6 0.76", "O 72 (Ga2Zn) 2.60 4.96 4.96 4.51 5.22 0.26", "Ga 33 (4 O) 2.60 11.1 -18.9 -18.9 -19.7 0.15", "O 90 (GaZn2) 3.13 3.14 3.48 3.15 3.62 0.51", "Zn 58 (4 O) 3.25 -26.6 -27.0 -27.1 -28.3 0.50", "O 76 (Ga3) 3.26 6.31 6.34 5.97 6.53 0.24", "O 154 (Ga3) 3.28 5.92 5.52 5.17 5.70 0.43", "O 98 (Ga2Zn) 3.32 5.80 5.87 5.47 6.04 0.23", "O 155 (Ga2Zn2) 3.33 2.58 2.39 2.27 2.49 0.21", "Ga 24 (5 O, was 4 O) 3.47 -13.1 13.4 13.3 13.6 0.65", "O 131 (Ga3Zn, was Ga2Zn) 3.47 5.05 -1.79 -1.70 -1.85 0.69", "Ga 47 (4 O) 3.54 13.5 13.9 13.9 14.4 0.91", "O 93 (Ga2Zn2) 3.64 3.18 3.49 3.28 3.58 0.66", "O 103 (Ga2Zn) 3.68 5.70 5.73 5.31 5.96 0.39", "O 109 (Ga2Zn) 3.76 5.08 5.00 4.70 5.13 0.79", "O 104 (Ga2Zn) 3.93 -4.83 -5.24 -4.94 -5.45 0.84"]}, "run_times": ["r²SCAN ground state, with core levels and field gradients, in VASP, 2 runs (168 to 169 atoms): 568 to 736 s each on 16 vCPUs (AMD EPYC).", "LAK ground state, with core levels and field gradients, in VASP (169 atoms): 483 s on 16 vCPUs (AMD EPYC).", "HSE06 ground state, with core levels and field gradients, in VASP (169 atoms): 3,156 s on 16 vCPUs (AMD EPYC)."]}